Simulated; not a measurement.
{"formula": "CdCON2H4Cl2", "space_group": "P-1", "property": "lattice thermal conductivity", "of": {"temperature_K": 300}, "method": {"name": "the phonons' Boltzmann equation with three-phonon, four-phonon and isotope scattering, and wave-like tunnelling between branches, on forces from r²SCAN+rVV10", "program": "The DFT code, phono3py 4.13 and FourPhonon 1.3, with our own scripts for the force constants", "known_error": "In our tests near 300 K, some in PBEsol, crystals that were too anharmonic for this method or had imaginary modes came out at 0.3 to 4 times the measured value."}, "notes": ["An element's sites are numbered in the order in which the structure lists them.", "Wavevectors q are in the reciprocal axes of the conventional cell.", "The remaining notes are on the crystal's structure and ground state.", "The gap in r²SCAN+rVV10 is typically 20 to 30% too narrow, by our tests."], "caution": "Some of these results are doubtful; see the notes after them.", "values": {"conductivity_W_per_m_K": null}, "structure": {"cell": {"a": 3.739, "b": 8.072, "c": 9.648, "alpha": 76.63, "beta": 85.81, "gamma": 83.45}, "sites": [["Cd", "2i", 0.2633, 0.3823, 0.1828], ["C", "2i", 0.3221, 0.9713, 0.3135], ["O", "2i", 0.2145, 0.1228, 0.3245], ["N", "2i", 0.2288, 0.8386, 0.4151], ["N", "2i", 0.4802, 0.0613, 0.8011], ["H", "2i", 0.0828, 0.8579, 0.5041], ["H", "2i", 0.3343, 0.7182, 0.4134], ["H", "2i", 0.3727, 0.182, 0.801], ["H", "2i", 0.3698, 0.964, 0.8697], ["Cl", "2i", 0.19, 0.695, 0.9894], ["Cl", "2i", 0.2933, 0.5015, 0.6816]], "relaxed_in": "r²SCAN+rVV10", "starting_structure": "a measured one from the Crystallography Open Database"}, "ground_state": {"method": "r²SCAN+rVV10", "program": "dft", "energy_above_hull_meV_per_atom": 11, "magnetic_order": "none"}, "notes_on_the_results": {"notes": ["The conductivity isn't settled, since the calculation gives its phonons a mean width of 48.8% of their frequencies, counting none as over 100%, which is too wide for the method, whose limit is 8%. That width may be the method's error, since the crystal has stiff bonds, with phonons up to 3635 cm⁻¹, and where such bonds swing, as in a molecular ion, this method can overstate four-phonon scattering. Without four-phonon scattering, whose calculated rates are unsure once they are so high, the mean width would be 6.3%. The fitted force constants give no imaginary phonon.", "Much of the heat would pass by tunnelling between modes, which this method overestimates in a crystal of weakly bound layers, chains or molecules. The solution itself came to 1.18 W/(m K), as a mean over directions. That and the figures below may be far off, and count as no values. In our tests, crystals that were too anharmonic mostly came out at 0.4 to 0.9 times their measured conductivities, but CuI at 4 times. The force constants were fitted to the forces in 142 randomly displaced supercells, with Born charges found by perturbation theory with r²SCAN.", "By direction, the solution came to 0.74 W/(m K) along a, 1.59 along b and 1.05 along c, and its principal values are 0.31, 1.55 and 1.69. The lowest lies 36° from a. The lowest isn't settled, since much of it is tunnelling between modes, which this method overestimates across weakly bound layers or chains. The middle principal value, 1.55, may be too high, since 88% of it is tunnelling between modes, which this method overestimates across weakly bound chains or molecules.", "The heat capacity is 1.84 MJ/(m³ K). In displacements as large as classical thermal motion's, the cubic forces are 15% of the harmonic ones. The strongest bonds set that figure, which says little of a loosely held atom. Over all the modes, most of which carry little heat, the phonons' widths are on average 48.8% of their frequencies, and would be 6.3% without four-phonon scattering. Four-phonon collisions make 64% of the scattering of those that carry the heat.", "Half of the heat is carried by phonons below 34 cm⁻¹, and nine tenths below 188, in a spectrum that reaches 3635 and whose widest gap runs from 1716 to 3403. Half is carried by free paths of over 2.2 nm, in modes that hold 0.68% of the heat capacity. Half is carried by phonons that are faster than 1.8 km/s, and half by those that live longer than 1.1 ps. These medians follow whichever modes still carry the heat, so more scattering can raise them.", "By frequency, in steps of 25 cm⁻¹ from zero, the shares of the heat are 27, 42, 8, 3, 1, 1, 5, 4 and 4%, with 4% above 225. By branch, counted from the lowest at each wavevector, the first 6 carry 20, 26, 25, 3, 2 and 1%, and the other 60 together 23%.", "These are the 8 modes with the largest shares of the heat on this mesh of 275 wavevectors, each with its number of equivalent wavevectors, its frequency, speed and lifetime, and their joint share: branch 3 at q = (0, 0, 1/5), ×2, 26 cm⁻¹, 4.1 km/s, 3.6 ps, 6.5%; branch 1 at q = (1/11, 0, 0), ×2, 13 cm⁻¹, 2.4 km/s, 6.4 ps, 5.0%; branch 3 at q = (0, 1/5, 0), ×2, 35 cm⁻¹, 3.2 km/s, 2.4 ps, 3.4%; branch 3 at q = (1/11, 0, 0), ×2, 29 cm⁻¹, 3.4 km/s, 2.1 ps, 3.2%; branch 2 at q = (1/11, 0, 0), ×2, 14 cm⁻¹, 2.3 km/s, 4.6 ps, 3.1%; branch 3 at q = (0, 1/5, 1/5), ×2, 34 cm⁻¹, 3.1 km/s, 2.3 ps, 2.7%; branch 2 at q = (0, 1/5, 1/5), ×2, 15 cm⁻¹, 1.6 km/s, 6.8 ps, 2.2%; branch 2 at q = (0, 1/5, −1/5), ×2, 25 cm⁻¹, 1.9 km/s, 5.7 ps, 2.1%. The modes nearest Γ also stand for the longer waves that the mesh misses, so their shares, and those of the lowest frequencies, depend on the mesh. The four-phonon rates are sampled at random, so the lifetime and share of a mode that is scattered mostly that way can be far off.", "It would be 43% higher without four-phonon scattering, the same with one isotope of each element, and the same by relaxation times. Tunnelling between modes gives 87% of it, or 1.0 W/(m K), which is left out of the shares of the heat above. Our own correction for the longest sound waves, which phono3py's mesh samples poorly, gives 2% of the conductivity. In grains of 100 nm, whose walls scatter every phonon, it is 1.18 W/(m K), or 100% as much. That includes 1.0 W/(m K) of tunnelling, which was calculated again with the walls' scattering added to the modes' widths. Of the heat in those grains, tunnelling aside, half is carried below 35 cm⁻¹ and nine tenths below 195, and the lowest three branches carry 69%. Tunnelling isn't calculated again for the mean values without four-phonon scattering and with one isotope of each element, but is held at 1.0 W/(m K).", "By the fitted force constants, the lowest optical mode at Γ is 47 cm⁻¹, moving the atoms mostly along a, with 69% of its kinetic energy on Cd and 27% on Cl (23% on Cl2); and the lowest mode of the waves that double the cell, at q = (0, 1/2, 0), is 15 cm⁻¹, with 59% of its kinetic energy on Cd and 32% on Cl (17% on Cl2 and 15% on Cl1). Under 40 cm⁻¹ the fit can be off by tens of cm⁻¹, and can hide a weak instability. A mode can be low because its atoms are heavy, so these shares needn't show which atom is held most loosely.", "At 300 K its phonons are strongly damped. Heat then also shifts their frequencies, which is left out, and can change the value by a third or more. The widths and the four-phonon share may be too high, and the conductivity too low, since the crystal has stiff bonds, with phonons up to 3635 cm⁻¹, and where such bonds swing, as in a molecular ion, this method can overstate four-phonon scattering. Hydrogen's zero-point motion is large, and its effect on the force constants is left out. In our test, r²SCAN gave LiH 1.5 times its measured conductivity, and NaH 3 times a pressed pellet's.", "In its harmonic spectrum, by frozen waves, a mode at Γ or on the zone's boundary is too soft, beside the calculation's noise, to be sure of its frequency or that it's real."]}, "run_times": {"this_property": ["Drawing of randomly displaced supercells: 3 s on 4 vCPUs (AMD EPYC).", "r²SCAN+rVV10 single point, 146 runs: from 5 s (66 atoms, 4 k-points) to 25 s (110 atoms, 2×2×2 k-mesh) on 16 vCPUs (AMD EPYC), summing to 27 min.", "r²SCAN DFPT permittivity and Born charges with their ground state (22 atoms, 36 k-points, further k-points of its own for the field's response): 31 s on 16 vCPUs (AMD EPYC).", "phono3py and FourPhonon, phonon Boltzmann transport with three-phonon scattering and randomly sampled four-phonon processes, after a fit of force constants to given forces (22 atoms, 275 three-phonon q-points): 16 min on 16 vCPUs (AMD EPYC).", "Together these used 11 vCPU-hours."]}}